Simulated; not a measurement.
{"formula": "PdV3O9", "space_group": "C2/c", "property": "electric field gradients and quadrupole couplings", "method": {"name": "r²SCAN", "program": "dft", "known_error": "In our tests on 74 crystals, none a known magnet or with a U, 83 quadrupole couplings lay typically 10% from the measured ones, but small ones can be far off, and in four salts with nearly degenerate d orbitals Fe's Mössbauer splittings were mostly 1.6 to 3 times too large."}, "notes": ["The gradients are for atoms at rest. Vzz is the tensor's principal value of largest size. A coupling is the size of eQVzz/h, for the isotope's tabulated quadrupole moment Q (Stone, IAEA, INDC(NDS)-0833, 2021). A site's number counts its element's sites in the structure's order.", "The gradients are those of the magnetic state, whose order, uneven filling of the orbitals or slight distortion can give a site a gradient or an asymmetry that the structure's symmetry forbids. Where it makes a site's atoms differ, the largest is given. An NQR line leaves out the hyperfine field of that order, which would split it.", "The remaining notes are on the crystal's structure and ground state.", "r²SCAN can choose the wrong magnetic order, or give one to a crystal that really has none."], "caution": "Some of these results are doubtful; see the notes after them.", "values": {"sites": {"Pd": {"Vzz_1e21_V_per_m2": null}, "V1": {"Vzz_1e21_V_per_m2": 3.94, "asymmetry": 0.61, "Vzz_axis": "at 83° to its shortest bond (to O)", "isotope": "51V", "quadrupole_coupling_size_MHz": 4.96, "highest_NQR_line_MHz": 1.02}, "V2": {"Vzz_1e21_V_per_m2": -2.17, "asymmetry": 0.79, "Vzz_axis": "at 45° to its shortest bond (to O)", "isotope": "51V", "quadrupole_coupling_size_MHz": 2.73, "highest_NQR_line_MHz": 0.545}, "O1": {"Vzz_1e21_V_per_m2": 4.48, "asymmetry": 0.88, "isotope": "17O", "quadrupole_coupling_size_MHz": 2.78, "highest_NQR_line_MHz": 0.748}, "O2": {"Vzz_1e21_V_per_m2": 4.13, "asymmetry": 0.55, "isotope": "17O", "quadrupole_coupling_size_MHz": 2.55, "highest_NQR_line_MHz": 0.728}, "O3": {"Vzz_1e21_V_per_m2": 8.03, "asymmetry": 0.44, "isotope": "17O", "quadrupole_coupling_size_MHz": 4.97, "highest_NQR_line_MHz": 1.44}, "O4": {"Vzz_1e21_V_per_m2": 5.02, "asymmetry": 0.56, "isotope": "17O", "quadrupole_coupling_size_MHz": 3.11, "highest_NQR_line_MHz": 0.885}, "O5": {"Vzz_1e21_V_per_m2": 8.24, "asymmetry": 0.3, "isotope": "17O", "quadrupole_coupling_size_MHz": 5.1, "highest_NQR_line_MHz": 1.5}}}, "structure": {"cell": {"a": 13.896, "b": 7.063, "c": 9.958, "beta": 125.1}, "sites": [["Pd", "4c", 0.25, 0.25, 0], ["V", "4e", 0, 0.4849, 0.25], ["V", "8f", 0.1191, 0.1125, 0.1762], ["O", "4a", 0, 0, 0], ["O", "8f", 0.0705, 0.34, 0.1895], ["O", "8f", 0.0981, 0.3818, 0.9106], ["O", "8f", 0.1572, 0.0107, 0.8387], ["O", "8f", 0.238, 0.1303, 0.1708]], "relaxed_in": "r²SCAN", "starting_structure": "a calculated one from the Alexandria database"}, "ground_state": {"method": "r²SCAN", "program": "dft", "energy_above_hull_meV_per_atom": 41, "magnetic_order": "antiferromagnetic"}, "notes_on_the_results": {"notes": ["In 10²¹ V/m², Vzz comes out as −6.55 (asymmetry 0.42) at Pd. That isn't given as a value, since it's what is left of large parts that cancel, on which our codes have disagreed.", "By Löwdin's projections, V1's d orbitals hold 3.24 electrons, and dxy + dx²−y² − (dxz + dyz)/2 − dz² is +0.19, with z along the axis of Vzz; V2's d orbitals hold 3.25 electrons, and dxy + dx²−y² − (dxz + dyz)/2 − dz² is −0.15, with z along the axis of Vzz. These counts move charge from anions to cations, so they compare only between sites with like neighbours, and to about 0.03 electron. A positive imbalance makes Vzz more positive, but uneven p orbitals, which aren't counted, often outweigh it.", "Where the asymmetry is near 1, Vzz's sign and axis say little.", "The remaining notes are on the crystal's structure and ground state.", "Without a U, the gap in r²SCAN of a compound with moments on an open d shell can be several times too narrow."]}, "run_times": {"this_property": ["r²SCAN single point with electric field gradients (52 atoms, 64 k-points, spin-polarised): 3.4 min on 16 vCPUs (AMD EPYC).", "r²SCAN single point (52 atoms, 64 k-points, spin-polarised): 3.2 min on 16 vCPUs (AMD EPYC).", "Together these used 1.8 vCPU-hours."]}}